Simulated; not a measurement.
{"material": "amorphous Si₆₅Ca₃₅ oxynitride with 22% N", "family": "silicate glasses and oxynitrides", "design": {"base": "Si", "second": "Ca", "second_percent": 35, "third": null, "third_percent": 0, "fourth": null, "fourth_percent": 0, "nitrogen": 22}, "nominal_atomic_percent": {"Ca": 14.08, "N": 13.15, "O": 46.63, "Si": 26.14}, "method": "One cell of this glass, which learned potentials quenched from the melt and DFT then relaxed. One cell's values scatter about the glass's. Springs kept the hot anions from pairing. So fast a quench leaves more disorder than a real glass has, and the composition may really crystallise or unmix. VASP then calculated the cells in r²SCAN+rVV10 at one k-point, without spin. A cell counts as relaxed if no force is over 0.15 eV/Å. A learned potential proposes how the ions follow a strain or a field, and directions in which it slides are pinned. That can leave one cell's modulus a fifth too high. The moduli are Voigt's averages, an upper bound. Neighbours are counted within 1.32 times the cation's usual distance to its three nearest anions, and their means are over the cations. The mean bond length averages each kind of bond's median. The formation energy is from the elements' crystals and molecules, whose runs had their own cutoff and k-meshes, with no correction. The electrons' responses are plain r²SCAN's. The spectrum is of independent electrons on a finer mesh, with the empty bands raised by HSE06's shift. Tauc's line is fitted where α is 30,000 to 200,000 per cm, and no gap is given where it ends well below the cells' lowest transitions. The index is at 633 nm, from ε∞ in a finite field, with that spectrum's dispersion.", "check_against_measurements": {"summary": "Against measurements on dense films and bulk glasses of oxides and oxynitrides, this method's mean error, and its root-mean-square error in a change, were: density 1% low and 5% (45 cases); Young's modulus 18% low and 21% (29 cases); index 1% high and 3% (34 cases); dielectric constant κ 3% low and 37% (76 cases); Tauc gap 13% low and 23% (31 cases, and 1 with no value). Over amorphous materials of all sorts, they were 1% high and 2% for 50 bond lengths, and 1% high and 13% for 53 coordination numbers. No formation energy or thermal conductivity was compared.", "properties": {"density": {"bar": "met", "least_change_taken_as_resolved": "12%"}, "Young's modulus": {"bar": "missed, with an error in a change of 21% (23% among films), against a bar of 11% and 64% for predicting no change", "least_change_taken_as_resolved": "26%"}, "refractive index": {"bar": "missed, with an error in a change of 4.1% among films, against a bar of 3.5% and 19% for predicting no change", "least_change_taken_as_resolved": "7%"}, "dielectric constant κ": {"bar": "missed, with an error in a change of 37% (45% among films), against a bar of 15% and 90% for predicting no change", "least_change_taken_as_resolved": "45%"}, "Tauc gap": {"bar": "missed, with an error in a change of 23%, against a bar of 9% and 39% for predicting no change", "least_change_taken_as_resolved": "26%"}, "mean bond length": {"bar": "missed, with an error in a change of 2.7% among films, against a bar of 2% and 22% for predicting no change", "least_change_taken_as_resolved": "4%"}, "mean coordination number": {"bar": "missed, with an error in a change of 13% (15% among films), against a bar of 10% and 69% for predicting no change", "least_change_taken_as_resolved": "17%"}}}, "atoms_in_the_cell": {"Ca": 13, "N": 12, "O": 45, "Si": 25}, "density_g_per_cm3": 2.801, "youngs_modulus_gpa": 96.473, "mean_coordination": 4.737, "mean_bond_length_angstrom": 2.002, "formation_energy_ev_per_atom": -2.72, "static_dielectric_constant": 8.485, "refractive_index": 1.701, "tauc_gap_ev": 5.756, "bulk_modulus_gpa": 62.144, "shear_modulus_gpa": 38.861, "electronic_dielectric_constant": 2.839, "hse06_gap_between_levels_at_gamma_ev": 4.629, "failures": [], "structure_from_the_learned_potential": {"cubic_cell_side_angstrom": 10.814, "positions_angstrom": {"Ca": [[0.825, 7.801, 1.298], [1.311, 4.526, 1.083], [1.503, 4.108, 6.425], [7.569, 0.459, 8.814], [5.025, 2.422, 0.87], [9.154, 6.01, 6.072], [9.341, 5.134, 9.78], [8.258, 3.423, 3.423], [5.806, 4.603, 6.081], [5.523, 1.185, 4.196], [3.674, 9.94, 5.596], [6.213, 8.284, 3.489], [3.795, 5.351, 9.616]], "N": [[10.414, 1.029, 10.056], [5.138, 6.6, 7.92], [8.087, 6.965, 8.385], [2.343, 6.57, 8.072], [6.351, 2.501, 7.294], [9.09, 5.821, 3.563], [10.479, 8.021, 7.297], [10.52, 9.484, 2.573], [8.047, 9.648, 4.037], [2.137, 2.903, 4.171], [9.136, 2.198, 7.713], [0.147, 10.743, 7.884]], "O": [[9.384, 9.309, 9.567], [3.413, 7.61, 5.839], [3.392, 7.095, 3.323], [6.777, 1.865, 2.432], [5.562, 6.495, 4.772], [2.826, 6.404, 0.697], [4.029, 9.563, 10.197], [2.614, 3.549, 10.312], [8.171, 7.937, 2.056], [8.11, 10.4, 1.46], [3.789, 2.677, 8.249], [5.138, 0.436, 8.489], [1.0, 6.007, 2.731], [7.602, 5.376, 1.362], [4.096, 1.207, 6.126], [3.52, 4.568, 2.451], [2.6, 9.909, 1.381], [5.282, 6.501, 1.83], [3.865, 1.227, 2.316], [10.805, 1.147, 3.916], [1.171, 2.44, 8.258], [8.706, 9.988, 6.692], [0.889, 2.079, 1.643], [6.14, 10.159, 5.797], [10.741, 5.298, 7.785], [5.02, 3.363, 4.263], [2.093, 10.448, 3.776], [0.302, 5.401, 5.23], [6.892, 1.322, 10.725], [4.529, 9.824, 3.433], [3.795, 9.03, 7.749], [6.298, 6.863, 10.342], [7.875, 1.316, 5.348], [10.573, 3.695, 3.236], [5.446, 4.473, 0.107], [2.663, 0.943, 10.022], [0.242, 9.769, 5.306], [1.234, 9.526, 10.164], [6.259, 8.968, 8.843], [10.716, 7.093, 9.515], [3.37, 5.072, 5.124], [9.067, 2.013, 1.455], [10.486, 3.572, 10.707], [9.918, 6.304, 0.905], [8.014, 3.927, 5.752]], "Si": [[10.734, 10.27, 9.519], [9.443, 7.882, 8.716], [10.333, 9.643, 6.718], [7.672, 1.131, 1.3], [0.685, 6.71, 8.056], [0.819, 2.411, 3.306], [6.179, 5.753, 0.685], [7.9, 2.499, 6.582], [2.511, 2.386, 9.241], [2.636, 10.253, 10.628], [10.724, 5.351, 3.689], [7.685, 10.424, 5.433], [3.686, 7.368, 7.467], [3.505, 3.798, 3.95], [3.971, 6.561, 4.743], [8.779, 6.398, 2.023], [4.897, 1.71, 7.406], [10.531, 1.587, 8.333], [0.428, 10.371, 3.796], [8.827, 9.42, 2.596], [3.685, 6.157, 2.022], [10.425, 2.131, 0.561], [3.326, 10.597, 2.682], [4.824, 9.71, 8.802], [6.465, 7.29, 8.764]]}}, "structure_relaxed_by_dft": {"cubic_cell_side_angstrom": 10.776, "positions_angstrom": {"Ca": [[0.716, 7.724, 1.179], [1.328, 4.448, 1.109], [1.516, 4.07, 6.39], [7.552, 0.473, 8.75], [4.972, 2.418, 0.809], [9.156, 5.987, 6.058], [9.318, 5.046, 9.665], [8.148, 3.512, 3.363], [5.783, 4.594, 6.077], [5.526, 1.177, 4.18], [3.589, 9.928, 5.606], [6.141, 8.277, 3.432], [3.758, 5.298, 9.578]], "N": [[10.395, 1.005, 10.017], [5.153, 6.57, 7.931], [8.102, 6.914, 8.284], [2.369, 6.523, 8.051], [6.36, 2.488, 7.275], [9.082, 5.869, 3.601], [10.489, 7.982, 7.288], [10.452, 9.461, 2.524], [7.962, 9.653, 4.002], [2.111, 2.915, 4.152], [9.137, 2.223, 7.685], [0.169, 10.695, 7.843]], "O": [[9.375, 9.246, 9.546], [3.426, 7.593, 5.838], [3.329, 7.102, 3.319], [6.723, 1.887, 2.398], [5.539, 6.479, 4.717], [2.743, 6.372, 0.66], [4.069, 9.495, 10.196], [2.652, 3.48, 10.334], [8.089, 7.924, 2.056], [8.039, 10.379, 1.425], [3.813, 2.68, 8.244], [5.137, 0.43, 8.474], [0.975, 6.0, 2.663], [7.442, 5.329, 1.598], [4.072, 1.223, 6.115], [3.513, 4.589, 2.449], [2.597, 9.854, 1.388], [5.177, 6.596, 1.742], [3.831, 1.256, 2.29], [10.725, 1.142, 3.929], [1.202, 2.422, 8.236], [8.693, 9.929, 6.666], [0.873, 2.049, 1.658], [6.117, 10.151, 5.858], [10.735, 5.249, 7.746], [5.012, 3.353, 4.254], [2.059, 10.447, 3.756], [0.364, 5.419, 5.209], [6.867, 1.362, 10.642], [4.495, 9.837, 3.465], [3.801, 8.996, 7.747], [6.483, 6.787, 10.324], [7.863, 1.311, 5.339], [10.506, 3.7, 3.235], [5.402, 4.481, 0.121], [2.682, 0.896, 9.97], [0.244, 9.685, 5.257], [1.259, 9.451, 10.11], [6.287, 8.922, 8.841], [10.703, 7.017, 9.496], [3.365, 5.056, 5.12], [9.025, 2.029, 1.431], [10.494, 3.542, 10.642], [9.739, 6.23, 0.868], [7.992, 3.931, 5.719]], "Si": [[10.723, 10.212, 9.476], [9.438, 7.825, 8.692], [10.319, 9.585, 6.683], [7.626, 1.157, 1.269], [0.717, 6.665, 8.024], [0.779, 2.404, 3.318], [6.142, 5.748, 0.722], [7.903, 2.501, 6.55], [2.533, 2.351, 9.224], [2.658, 10.175, 10.596], [10.698, 5.359, 3.679], [7.653, 10.388, 5.432], [3.707, 7.337, 7.461], [3.495, 3.791, 3.936], [3.942, 6.55, 4.72], [8.684, 6.383, 2.062], [4.903, 1.703, 7.39], [10.519, 1.577, 8.297], [0.397, 10.33, 3.76], [8.759, 9.41, 2.568], [3.604, 6.182, 1.998], [10.394, 2.109, 0.554], [3.295, 10.588, 2.678], [4.851, 9.662, 8.79], [6.506, 7.243, 8.745]]}}, "run_times": ["melt and quench on the learned potential PET-MAD-S 1.6 (with VASP's single points, to correct its pressure), 6 runs (95 to 104 atoms): 3,961 to 4,555 s each on 4 vCPUs (Intel Xeon).", "r²SCAN+rVV10 relaxation in VASP, 6 runs (95 to 104 atoms): 195 to 723 s each on 16 vCPUs (AMD EPYC, Intel Xeon).", "r²SCAN response to a field in VASP, 4 runs (95 to 104 atoms): 1,001 to 1,743 s each on 16 vCPUs (AMD EPYC, Intel Xeon).", "r²SCAN+rVV10 force constants in VASP, 4 runs (95 to 104 atoms): 410 to 741 s each on 16 vCPUs (AMD EPYC, Intel Xeon).", "r²SCAN+rVV10 elastic constants in VASP, 5 runs (95 to 104 atoms): 809 to 1,059 s each on 16 vCPUs (AMD EPYC, Intel Xeon).", "HSE06 levels in VASP, 4 runs (95 to 104 atoms): 120 to 243 s each on 16 vCPUs (AMD EPYC, Intel Xeon).", "r²SCAN optical spectrum in VASP, 4 runs (95 to 104 atoms): 331 to 712 s each on 16 vCPUs (AMD EPYC, Intel Xeon).", "r²SCAN+rVV10 elastic constants in VASP, with no result: 905 s on 16 vCPUs (Intel Xeon)."]}